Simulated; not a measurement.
{"material": "YPd₃ on β-Ga₂O₃(001)", "family": "contacts to zinc oxide and gallium oxide", "design": {"semiconductor": "beta-Ga2O3", "face": "(001)", "contact": "YPd3"}, "name": "YPd₃ on β-Ga₂O₃(001)", "semiconductor": "beta-Ga2O3", "semiconductor_face": "(001)", "contact": "YPd3", "contact_structure": "relaxed from COD 1522384", "contact_space_group": "Pm-3m", "spin": "none, so any magnetic order is left out", "terminating_element": null, "segregated_element": null, "method": "Periodic cells of alternating semiconductor and contact, each with two interfaces and its own orientation of the contact, which takes the strain. The learned potential PET-MAD chose each cell's endings and arrangement. The DFT code then relaxed all but the semiconductor's middle in r²SCAN (PAW, 480 eV). A barrier joins r²SCAN's Fermi level to the bulk's HSE06 band edges through the electrostatic potential in that middle. It and the interface energy are means of the cell's two interfaces. The interface energy is against the bulk semiconductor and the strained contact, whose strain energy is the learned potential's, at the chemical potentials given, which are in the middle of any range that is left free, and against the pure element for any added atoms. That with no reservoir has each cell at the potentials that favour it least, of those that the two crystals allow. A relaxation has settled once its forces are under 0.12 eV/Å and the next step promises under 0.03 eV, or once they are under 0.35 eV/Å and two steps have gained under 0.03 eV.", "check_against_measurements": {"summary": "This method failed its comparison with measurements on such contacts. Against published electron barriers of 28 contacts on ZnO and β-Ga₂O₃, it was 0.57 eV off (root mean square), and 0.28 eV too low on average. The difference between two contacts was 0.75 eV off, which is worse than the 0.25 eV of predicting none, as it makes barriers vary with the metal far more than measured ones do. Compounds and interface energies are unchecked. That comparison came before the search was made to favour stoichiometric faces, and a rerun of most of its cases was still worse than predicting none. The calculated gaps of ZnO and β-Ga₂O₃ are only 2.50 and 4.19 eV, against a measured 3.35 (as quoted in Allen's thesis, University of Canterbury, 2008) and 4.88 (as quoted by Mock et al., Physical Review B 96, 245205, 2017), so hole barriers are probably too low. So these values are this method's, and aren't known to be a real contact's.", "properties": {}}, "notes": ["every interface is clean and at 0 K; the search lets the outer 3 to 4 Å of each crystal mix, which for a reactive metal can take up most or all of the contact, as that may be only 11 Å thick", "the search is short and can miss the lowest arrangement, and the barriers have no image lowering or band bending", "the k-mesh is shifted to leave out the zone's centre, so states at a band's very edge aren't sampled; a negative barrier means that the Fermi level lies in the band, and its size is rough", "in choosing the cells, any more or less O than a stoichiometric face has was priced at whichever end of the semiconductor's range of chemical potentials favours it least"], "caution": "Some of these results are doubtful; see the notes after them.", "electron_barrier_eV": 0.15, "hole_barrier_eV": 4.04, "hse06_band_gap_eV": 4.19, "interface_energy_J_per_m2": -0.27, "interface_energy_with_no_reservoir_J_per_m2": 1.02, "values_are": "means over the cells", "cells_without_a_result": 0, "barrier_standard_error_eV": 0.29, "barrier_standard_error_is": "from the difference between a cell's two interfaces", "chemical_potentials_against_the_elements_eV": {"Ga": -2.61, "O": -1.74, "Y": -1.81, "Pd": -0.6}, "cells": [{"contact_face": "(110)", "contact_strains_percent": [4.9, -0.2], "area_angstrom2": 74.5, "formula": "Ga65O99Pd39Y18", "electron_barrier_eV": 0.01, "hole_barrier_eV": 4.17, "interface_energy_J_per_m2": 0.03, "rough_electron_barriers_at_the_semiconductors_upper_and_lower_faces_from_the_field_in_its_middle_eV": [-0.57, 0.59], "depth_of_the_deepest_atom_whose_bonding_differs_from_the_bulks_angstrom": 3.4, "k_mesh": [4, 2, 1], "largest_force_eV_per_angstrom": 0.112, "relaxation_settled": true, "thickest_mixed_layer_angstrom": 2.3, "contact_atoms": 57, "contact_atoms_over_3.6_angstrom_from_the_semiconductors": 29, "structure_from_the_learned_potential": {"lattice_angstrom": [[-6.077, 0.0, 0.0], [0.0, -12.256, 0.0], [2.943, -0.024, 37.948]], "species": ["Y", "Y", "Pd", "Pd", "Y", "Pd", "Pd", "Pd", "Pd", "Pd", "Pd", "Pd", "Pd", "Pd", "Y", "Y", "Y", "Pd", "Ga", "Y", "O", "O", "O", "O", "O", "O", "O", "Ga", "O", "O", "Ga", "Ga", "Ga", "O", "Ga", "Ga", "O", "Ga", "Ga", "O", "O", "O", "O", "O", "O", "O", "O", "Ga", "Ga", "Ga", "Ga", "O", "O", "O", "O", "Ga", "Ga", "Ga", "Ga", "O", "O", "O", "O", "O", "O", "O", "O", "Ga", "Ga", "Ga", "Ga", "O", "O", "O", "O", "Ga", "Ga", "Ga", "Ga", "O", "O", "O", "O", "O", "O", "O", "O", "Ga", "Ga", "Ga", "Ga", "O", "O", "O", "O", "Ga", "Ga", "Ga", "Ga", "O", "O", "O", "O", "O", "O", "O", "O", "Ga", "Ga", "Ga", "Ga", "O", "O", "O", "O", "Ga", "Ga", "Ga", "Ga", "O", "O", "O", "O", "O", "O", "O", "O", "Ga", "Ga", "Ga", "Ga", "O", "O", "O", "O", "Ga", "Ga", "Ga", "Ga", "O", "O", "O", "O", "O", "O", "O", "O", "Ga", "Ga", "Ga", "Ga", "O", "O", "O", "Ga", "O", "Ga", "Ga", "Ga", "O", "O", "O", "O", "O", "O", "O", "O", "Ga", "Ga", "Ga", "Ga", "Ga", "O", "O", "Ga", "O", "O", "O", "O", "O", "Ga", "O", "Y", "Y", "Y", "Pd", "Y", "Y", "Pd", "Pd", "Ga", "Pd", "Pd", "Pd", "Pd", "Pd", "Pd", "Y", "Pd", "Pd", "Y", "Pd", "Y", "Pd", "Pd", "Pd", "Pd", "Pd", "Pd", "Y", "Pd", "Y", "Pd", "Y", "Pd", "Pd", "Pd", "Pd", "Pd", "Pd", "Pd"], "cartesian_positions_angstrom": [[-0.001, -8.057, -16.203], [-0.004, -3.953, -16.009], [-3.037, -3.95, -15.904], [-3.041, -12.163, -15.848], [-0.001, -12.159, -15.776], [-3.037, -8.002, -15.86], [-1.624, -1.95, -14.581], [-4.453, -1.957, -14.584], [-1.639, -10.129, -14.596], [-4.443, -10.131, -14.599], [-1.602, -5.905, -14.528], [-4.481, -5.905, -14.524], [-6.079, -8.036, -13.596], [-0.008, -3.704, -13.238], [-3.039, -7.75, -12.74], [-3.038, -0.239, -12.558], [-3.042, -4.198, -12.526], [0.004, -1.144, -12.535], [0.001, -5.919, -12.485], [-6.077, -10.503, -12.119], [-1.489, -8.847, -11.741], [-4.587, -8.85, -11.742], [-3.037, -2.186, -11.712], [-3.04, -6.054, -10.972], [-1.543, -11.912, -10.864], [-4.539, -11.915, -10.867], [-6.077, -6.185, -10.652], [-6.075, -2.769, -10.61], [-4.534, -3.841, -10.144], [-1.54, -3.84, -10.142], [-3.037, -2.759, -9.961], [-1.531, -8.952, -9.926], [-4.546, -8.951, -9.927], [-6.077, -9.989, -9.773], [-4.54, -5.705, -9.593], [-1.54, -5.705, -9.595], [-3.039, -9.903, -9.574], [-3.041, -11.774, -9.496], [-6.08, -11.938, -9.477], [-6.077, -1.528, -9.018], [-1.547, -7.537, -8.786], [-4.532, -7.538, -8.786], [-3.04, -1.373, -8.813], [-3.038, -5.48, -8.223], [-0.001, -5.495, -8.16], [-1.495, -11.674, -8.108], [-4.584, -11.674, -8.109], [-1.522, -1.294, -7.404], [-4.556, -1.294, -7.406], [-6.077, -7.334, -7.376], [-3.039, -7.384, -7.377], [-4.539, -3.207, -7.243], [-1.539, -3.207, -7.243], [-0.0, -9.286, -7.136], [-3.039, -9.298, -7.029], [-0.001, -4.162, -6.847], [-3.039, -4.199, -6.821], [-4.567, -10.308, -6.788], [-1.511, -10.308, -6.787], [-4.551, -6.987, -6.254], [-3.039, -0.937, -6.27], [-1.526, -6.986, -6.254], [-0.001, -0.982, -6.299], [-4.566, -10.796, -5.038], [-3.039, -4.634, -5.059], [-1.511, -10.797, -5.037], [-0.001, -4.601, -5.072], [-4.557, -7.505, -4.484], [-3.038, -1.377, -4.484], [-1.519, -7.505, -4.484], [0.0, -1.377, -4.484], [-4.557, -2.371, -4.196], [-3.038, -8.498, -4.196], [-1.519, -2.371, -4.196], [0.0, -8.498, -4.196], [-4.557, -4.28, -3.866], [-3.038, -10.408, -3.866], [-1.519, -4.28, -3.866], [0.0, -10.408, -3.866], [-4.557, -6.171, -3.178], [-3.038, -0.043, -3.178], [-1.519, -6.171, -3.178], [0.0, -0.043, -3.178], [-4.557, -10.242, -2.462], [-3.038, -4.115, -2.462], [-1.519, -10.242, -2.462], [0.0, -4.115, -2.462], [-4.557, -12.133, -1.775], [-3.038, -6.005, -1.775], [-1.519, -12.133, -1.775], [0.0, -6.005, -1.775], [-4.557, -1.787, -1.445], [-3.038, -7.915, -1.445], [-1.519, -1.787, -1.445], [0.0, -7.915, -1.445], [-4.557, -8.908, -1.156], [-3.038, -2.78, -1.156], [-1.519, -8.908, -1.156], [0.0, -2.78, -1.156], [-4.557, -5.652, -0.616], [-3.038, -11.78, -0.616], [-1.519, -5.652, -0.616], [0.0, -11.78, -0.616], [-4.557, -9.376, 0.616], [-3.038, -3.248, 0.616], [-1.519, -9.376, 0.616], [0.0, -3.248, 0.616], [-4.557, -6.119, 1.156], [-3.038, -12.247, 1.156], [-1.519, -6.119, 1.156], [0.0, -12.247, 1.156], [-4.557, -0.985, 1.445], [-3.038, -7.113, 1.445], [-1.519, -0.985, 1.445], [0.0, -7.113, 1.445], [-4.557, -2.894, 1.775], [-3.038, -9.022, 1.775], [-1.519, -2.894, 1.775], [0.0, -9.022, 1.775], [-4.557, -4.785, 2.462], [-3.038, -10.913, 2.462], [-1.519, -4.785, 2.462], [0.0, -10.913, 2.462], [-4.557, -8.857, 3.178], [-3.038, -2.729, 3.178], [-1.519, -8.857, 3.178], [0.0, -2.729, 3.178], [-4.557, -10.747, 3.866], [-3.038, -4.619, 3.866], [-1.519, -10.747, 3.866], [0.0, -4.619, 3.866], [-4.557, -0.401, 4.196], [-3.038, -6.529, 4.196], [-1.519, -0.401, 4.196], [0.0, -6.529, 4.196], [-4.557, -7.522, 4.484], [-3.038, -1.394, 4.484], [-1.519, -7.522, 4.484], [0.0, -1.394, 4.484], [-4.556, -4.245, 5.041], [-3.044, -10.435, 5.08], [-1.51, -4.231, 5.074], [0.012, -10.462, 5.109], [-4.561, -7.931, 6.265], [-3.004, -1.753, 6.308], [-1.497, -7.923, 6.337], [-0.116, -1.815, 6.262], [-4.522, -4.839, 6.747], [-3.039, -10.894, 6.815], [-6.048, -10.948, 6.845], [-1.459, -4.644, 6.843], [-2.955, -5.658, 7.196], [0.005, -5.649, 7.257], [-1.528, -11.789, 7.386], [-4.625, -1.723, 7.236], [-4.517, -11.904, 7.385], [-6.038, -7.525, 7.469], [-3.06, -7.542, 7.442], [-1.559, -1.447, 7.573], [-4.477, -3.451, 7.961], [-3.04, -9.506, 8.087], [0.031, -9.594, 8.173], [-1.455, -3.341, 8.27], [-4.527, -7.442, 8.766], [-5.935, -1.279, 8.77], [-1.431, -7.513, 9.006], [-3.031, -1.445, 9.081], [-1.54, -9.384, 9.173], [-3.125, -3.52, 9.276], [-4.631, -9.115, 9.481], [-4.427, -0.261, 9.507], [-0.128, -2.755, 9.883], [-2.88, -5.195, 10.028], [-4.255, -10.81, 10.132], [-1.717, -6.544, 10.698], [-4.609, -3.388, 10.634], [-1.516, -10.191, 10.762], [-1.408, -2.886, 11.167], [-5.031, -0.749, 11.218], [-5.037, -8.876, 11.39], [-4.178, -5.265, 11.465], [-0.019, -5.77, 11.478], [-5.848, -11.04, 11.776], [-3.311, -1.93, 11.964], [-2.992, -9.476, 12.265], [-2.821, -6.79, 12.931], [-0.468, -3.987, 12.989], [-5.929, -7.586, 13.018], [-3.382, -4.11, 13.634], [-3.006, -12.077, 13.66], [-0.499, -0.233, 14.141], [-1.369, -10.056, 14.602], [-4.749, -10.215, 14.644], [-4.774, -1.897, 14.745], [-1.81, -2.157, 14.841], [-4.738, -6.006, 14.897], [-1.432, -5.902, 15.001], [-3.103, -8.115, 16.012], [-0.059, -8.121, 16.114], [-0.07, -3.907, 16.242], [-3.118, -12.138, 16.397], [-0.043, -12.142, 16.459], [-3.19, -4.01, 16.449], [-1.593, -10.078, 17.633], [-4.634, -10.076, 17.646], [-1.608, -1.937, 17.742], [-4.644, -1.921, 17.747], [-1.596, -6.07, 17.726], [-4.681, -6.091, 17.68], [-0.104, -12.148, 19.238], [-3.134, -12.144, 19.201], [-0.089, -3.982, 19.136], [-3.13, -4.009, 19.169], [-0.092, -8.1, 19.123], [-3.129, -8.078, 18.969], [-4.655, -10.139, 20.537], [-1.615, -10.135, 20.532], [-4.653, -1.93, 20.571], [-1.617, -1.932, 20.572], [-4.688, -6.024, 20.541], [-1.571, -6.02, 20.558]]}, "structure_relaxed_in_r2scan": {"lattice_angstrom": [[-6.077, 0.0, 0.0], [0.0, -12.256, 0.0], [2.946, 0.001, 37.986]], "species": ["Y", "Y", "Pd", "Pd", "Y", "Pd", "Pd", "Pd", "Pd", "Pd", "Pd", "Pd", "Pd", "Pd", "Y", "Y", "Y", "Pd", "Ga", "Y", "O", "O", "O", "O", "O", "O", "O", "Ga", "O", "O", "Ga", "Ga", "Ga", "O", "Ga", "Ga", "O", "Ga", "Ga", "O", "O", "O", "O", "O", "O", "O", "O", "Ga", "Ga", "Ga", "Ga", "O", "O", "O", "O", "Ga", "Ga", "Ga", "Ga", "O", "O", "O", "O", "O", "O", "O", "O", "Ga", "Ga", "Ga", "Ga", "O", "O", "O", "O", "Ga", "Ga", "Ga", "Ga", "O", "O", "O", "O", "O", "O", "O", "O", "Ga", "Ga", "Ga", "Ga", "O", "O", "O", "O", "Ga", "Ga", "Ga", "Ga", "O", "O", "O", "O", "O", "O", "O", "O", "Ga", "Ga", "Ga", "Ga", "O", "O", "O", "O", "Ga", "Ga", "Ga", "Ga", "O", "O", "O", "O", "O", "O", "O", "O", "Ga", "Ga", "Ga", "Ga", "O", "O", "O", "O", "Ga", "Ga", "Ga", "Ga", "O", "O", "O", "O", "O", "O", "O", "O", "Ga", "Ga", "Ga", "Ga", "O", "O", "O", "Ga", "O", "Ga", "Ga", "Ga", "O", "O", "O", "O", "O", "O", "O", "O", "Ga", "Ga", "Ga", "Ga", "Ga", "O", "O", "Ga", "O", "O", "O", "O", "O", "Ga", "O", "Y", "Y", "Y", "Pd", "Y", "Y", "Pd", "Pd", "Ga", "Pd", "Pd", "Pd", "Pd", "Pd", "Pd", "Y", "Pd", "Pd", "Y", "Pd", "Y", "Pd", "Pd", "Pd", "Pd", "Pd", "Pd", "Y", "Pd", "Y", "Pd", "Y", "Pd", "Pd", "Pd", "Pd", "Pd", "Pd", "Pd"], "cartesian_positions_angstrom": [[-0.002, -8.049, -16.243], [0.001, -3.993, -16.023], [-3.041, -4.0, -15.904], [-3.038, -12.22, -15.844], [-0.004, -12.194, -15.832], [-3.04, -8.024, -15.952], [-1.625, -2.006, -14.573], [-4.454, -1.999, -14.573], [-1.672, -10.18, -14.63], [-4.407, -10.181, -14.632], [-1.604, -5.947, -14.508], [-4.471, -5.95, -14.508], [-6.079, -8.149, -13.661], [-0.001, -3.746, -13.204], [-3.038, -8.072, -12.987], [-3.038, -0.3, -12.584], [-3.038, -4.28, -12.555], [-0.002, -1.18, -12.564], [0.009, -6.023, -12.544], [-6.079, -10.491, -12.141], [-1.492, -8.833, -11.708], [-4.585, -8.84, -11.712], [-3.04, -2.252, -11.733], [-3.038, -5.942, -10.858], [-1.552, -11.91, -10.825], [-4.525, -11.911, -10.824], [-6.077, -6.142, -10.666], [-6.079, -2.749, -10.6], [-4.572, -3.788, -10.022], [-1.509, -3.788, -10.022], [-3.04, -2.757, -9.975], [-1.532, -8.936, -9.918], [-4.545, -8.936, -9.921], [-6.077, -9.973, -9.742], [-4.541, -5.679, -9.61], [-1.537, -5.679, -9.611], [-3.039, -9.878, -9.522], [-3.039, -11.754, -9.506], [-6.077, -11.914, -9.491], [-6.077, -1.475, -8.916], [-1.536, -7.525, -8.758], [-4.542, -7.525, -8.76], [-3.039, -1.368, -8.803], [-3.039, -5.477, -8.154], [-0.0, -5.485, -8.133], [-1.504, -11.648, -8.078], [-4.574, -11.649, -8.078], [-1.51, -1.269, -7.422], [-4.567, -1.268, -7.421], [-6.077, -7.313, -7.39], [-3.039, -7.345, -7.386], [-4.543, -3.177, -7.145], [-1.534, -3.177, -7.145], [-0.0, -9.264, -7.073], [-3.038, -9.262, -6.966], [-0.0, -4.152, -6.846], [-3.038, -4.182, -6.811], [-4.56, -10.287, -6.792], [-1.517, -10.287, -6.792], [-4.556, -6.976, -6.23], [-3.038, -0.926, -6.253], [-1.521, -6.976, -6.23], [-0.0, -0.942, -6.263], [-4.563, -10.77, -5.016], [-3.038, -4.619, -5.026], [-1.513, -10.77, -5.016], [0.0, -4.594, -5.043], [-4.557, -7.505, -4.484], [-3.038, -1.377, -4.484], [-1.519, -7.505, -4.484], [0.0, -1.377, -4.484], [-4.557, -2.371, -4.196], [-3.038, -8.498, -4.196], [-1.519, -2.371, -4.196], [0.0, -8.498, -4.196], [-4.557, -4.28, -3.866], [-3.038, -10.408, -3.866], [-1.519, -4.28, -3.866], [0.0, -10.408, -3.866], [-4.557, -6.171, -3.178], [-3.038, -0.043, -3.178], [-1.519, -6.171, -3.178], [0.0, -0.043, -3.178], [-4.557, -10.242, -2.462], [-3.038, -4.115, -2.462], [-1.519, -10.242, -2.462], [0.0, -4.115, -2.462], [-4.557, -12.133, -1.775], [-3.038, -6.005, -1.775], [-1.519, -12.133, -1.775], [0.0, -6.005, -1.775], [-4.557, -1.787, -1.445], [-3.038, -7.915, -1.445], [-1.519, -1.787, -1.445], [0.0, -7.915, -1.445], [-4.557, -8.908, -1.156], [-3.038, -2.78, -1.156], [-1.519, -8.908, -1.156], [0.0, -2.78, -1.156], [-4.557, -5.652, -0.616], [-3.038, -11.78, -0.616], [-1.519, -5.652, -0.616], [0.0, -11.78, -0.616], [-4.557, -9.376, 0.616], [-3.038, -3.248, 0.616], [-1.519, -9.376, 0.616], [0.0, -3.248, 0.616], [-4.557, -6.119, 1.156], [-3.038, -12.247, 1.156], [-1.519, -6.119, 1.156], [0.0, -12.247, 1.156], [-4.557, -0.985, 1.445], [-3.038, -7.113, 1.445], [-1.519, -0.985, 1.445], [0.0, -7.113, 1.445], [-4.557, -2.894, 1.775], [-3.038, -9.022, 1.775], [-1.519, -2.894, 1.775], [0.0, -9.022, 1.775], [-4.557, -4.785, 2.462], [-3.038, -10.913, 2.462], [-1.519, -4.785, 2.462], [0.0, -10.913, 2.462], [-4.557, -8.857, 3.178], [-3.038, -2.729, 3.178], [-1.519, -8.857, 3.178], [0.0, -2.729, 3.178], [-4.557, -10.747, 3.866], [-3.038, -4.619, 3.866], [-1.519, -10.747, 3.866], [0.0, -4.619, 3.866], [-4.557, -0.401, 4.196], [-3.038, -6.529, 4.196], [-1.519, -0.401, 4.196], [0.0, -6.529, 4.196], [-4.557, -7.522, 4.484], [-3.038, -1.394, 4.484], [-1.519, -7.522, 4.484], [0.0, -1.394, 4.484], [-4.557, -4.266, 5.014], [-3.042, -10.445, 5.056], [-1.518, -4.254, 5.028], [0.013, -10.468, 5.085], [-4.565, -7.991, 6.239], [-3.036, -1.73, 6.28], [-1.495, -7.988, 6.291], [-0.1, -1.844, 6.239], [-4.535, -4.862, 6.746], [-3.016, -10.893, 6.816], [-6.048, -10.924, 6.854], [-1.498, -4.659, 6.825], [-2.973, -5.732, 7.081], [-0.021, -5.69, 7.138], [-1.51, -11.827, 7.313], [-4.635, -1.791, 7.259], [-4.513, -11.87, 7.387], [-6.048, -7.547, 7.457], [-3.054, -7.583, 7.432], [-1.555, -1.505, 7.571], [-4.453, -3.499, 7.938], [-3.013, -9.52, 8.098], [0.023, -9.603, 8.208], [-1.585, -3.35, 8.121], [-4.533, -7.451, 8.724], [-5.926, -1.292, 8.761], [-1.439, -7.488, 8.932], [-3.035, -1.411, 9.016], [-1.538, -9.342, 9.226], [-3.112, -3.51, 9.261], [-4.634, -9.091, 9.517], [-4.376, -0.174, 9.409], [0.073, -2.263, 10.367], [-2.875, -5.171, 10.049], [-4.254, -10.793, 10.162], [-1.691, -6.509, 10.709], [-4.492, -3.312, 10.67], [-1.501, -10.177, 10.804], [-1.359, -2.776, 11.312], [-5.068, -0.764, 11.131], [-5.036, -8.831, 11.384], [-4.189, -5.214, 11.487], [-0.008, -5.71, 11.486], [-5.826, -10.988, 11.841], [-3.262, -1.901, 12.084], [-2.973, -9.4, 12.312], [-2.822, -6.748, 12.911], [-0.496, -4.036, 13.128], [-5.948, -7.591, 13.067], [-3.419, -4.117, 13.648], [-2.963, -12.006, 13.655], [-0.472, -0.252, 14.191], [-1.332, -10.027, 14.594], [-4.745, -10.189, 14.603], [-4.767, -1.901, 14.768], [-1.823, -2.128, 14.888], [-4.708, -6.043, 14.901], [-1.414, -5.954, 15.01], [-3.094, -8.141, 16.091], [-0.036, -8.137, 16.13], [-0.074, -3.913, 16.245], [-3.144, -12.157, 16.424], [-0.064, -12.157, 16.496], [-3.168, -4.032, 16.484], [-1.595, -10.109, 17.66], [-4.642, -10.11, 17.671], [-1.613, -1.943, 17.777], [-4.66, -1.939, 17.766], [-1.601, -6.077, 17.74], [-4.688, -6.092, 17.687], [-0.101, -12.169, 19.288], [-3.134, -12.16, 19.222], [-0.093, -3.986, 19.159], [-3.138, -3.997, 19.198], [-0.094, -8.103, 19.111], [-3.136, -8.099, 18.981], [-4.642, -10.133, 20.545], [-1.627, -10.133, 20.54], [-4.66, -1.951, 20.613], [-1.607, -1.95, 20.616], [-4.69, -6.018, 20.544], [-1.576, -6.016, 20.558]]}}, {"contact_face": "(100)", "contact_strains_percent": [5.8, 4.9], "area_angstrom2": 74.5, "formula": "Ga66O103Pd39Y16", "electron_barrier_eV": 0.28, "hole_barrier_eV": 3.9, "interface_energy_J_per_m2": -0.57, "rough_electron_barriers_at_the_semiconductors_upper_and_lower_faces_from_the_field_in_its_middle_eV": [0.4, 0.16], "k_mesh": [4, 2, 1], "largest_force_eV_per_angstrom": 0.06, "relaxation_settled": true, "thickest_mixed_layer_angstrom": 2.1, "contact_atoms": 55, "contact_atoms_over_3.6_angstrom_from_the_semiconductors": 30, "structure_from_the_learned_potential": {"lattice_angstrom": [[-6.077, 0.0, 0.0], [0.0, -12.256, 0.0], [-0.862, 2.165, 37.494]], "species": ["Pd", "Pd", "Pd", "Pd", "Pd", "Pd", "Pd", "Pd", "Pd", "Pd", "Pd", "Pd", "Y", "Y", "Y", "Y", "Ga", "O", "O", "O", "O", "O", "O", "O", "O", "Ga", "O", "Ga", "Ga", "O", "O", "Ga", "O", "Ga", "Ga", "Ga", "Ga", "O", "O", "O", "O", "O", "O", "O", "O", "Ga", "Ga", "Ga", "Ga", "O", "O", "O", "O", "Ga", "Ga", "Ga", "Ga", "O", "O", "O", "O", "O", "O", "O", "O", "Ga", "Ga", "Ga", "Ga", "O", "O", "O", "O", "Ga", "Ga", "Ga", "Ga", "O", "O", "O", "O", "O", "O", "O", "O", "Ga", "Ga", "Ga", "Ga", "O", "O", "O", "O", "Ga", "Ga", "Ga", "Ga", "O", "O", "O", "O", "O", "O", "O", "O", "Ga", "Ga", "Ga", "Ga", "O", "O", "O", "O", "Ga", "Ga", "Ga", "Ga", "O", "O", "O", "O", "O", "O", "O", "O", "Ga", "Ga", "Ga", "Ga", "O", "O", "O", "O", "Ga", "Ga", "Ga", "Ga", "O", "O", "O", "O", "O", "O", "O", "O", "Ga", "Ga", "Ga", "Ga", "O", "O", "O", "O", "Ga", "Ga", "Ga", "Ga", "O", "O", "O", "O", "O", "O", "O", "O", "Ga", "Ga", "Ga", "Ga", "O", "O", "O", "Ga", "Ga", "O", "Ga", "Ga", "O", "O", "O", "O", "O", "O", "O", "Pd", "Y", "Y", "Y", "Y", "Pd", "Pd", "Ga", "Pd", "Pd", "Pd", "Pd", "Pd", "Pd", "Pd", "Pd", "Y", "Pd", "Y", "Pd", "Y", "Pd", "Y", "Pd", "Pd", "Pd", "Pd", "Pd", "Pd", "Pd", "Pd", "Pd", "Y", "Pd", "Y", "Pd", "Y", "Pd", "Y", "Pd"], "cartesian_positions_angstrom": [[-5.82, -2.372, -15.14], [-2.708, -2.323, -15.124], [-5.869, -5.195, -15.18], [-5.788, -8.811, -15.008], [-2.64, -8.886, -14.984], [-2.512, -5.061, -15.132], [-2.732, -11.696, -14.974], [-5.83, -11.676, -14.947], [-4.068, -6.842, -14.292], [-4.3, -0.971, -13.356], [-1.14, -3.899, -13.253], [-1.212, -10.238, -13.148], [-4.292, -3.848, -12.772], [-1.315, -0.942, -12.7], [-0.199, -7.031, -12.655], [-4.321, -10.539, -12.577], [-3.218, -7.228, -12.157], [-5.935, -2.47, -11.937], [-2.894, -2.369, -11.901], [-1.713, -8.342, -11.76], [-4.663, -8.432, -11.662], [-4.578, -11.985, -10.865], [-1.532, -12.213, -10.757], [-6.046, -6.005, -10.757], [-3.056, -6.032, -10.729], [-6.026, -2.828, -10.124], [-4.472, -3.841, -10.127], [-2.943, -2.778, -10.103], [-1.59, -8.962, -10.024], [-3.11, -9.971, -9.982], [-0.082, -9.961, -9.898], [-4.645, -8.964, -9.871], [-1.465, -3.819, -9.861], [-0.009, -11.878, -9.618], [-3.065, -11.885, -9.613], [-1.494, -5.715, -9.561], [-4.563, -5.702, -9.517], [-6.04, -1.467, -8.886], [-3.06, -1.452, -8.855], [-1.524, -7.572, -8.82], [-4.563, -7.552, -8.759], [-4.565, -11.649, -8.164], [-1.527, -11.667, -8.149], [-3.038, -5.504, -8.146], [-6.065, -5.506, -8.134], [-4.566, -1.266, -7.421], [-1.527, -1.252, -7.402], [-3.031, -7.382, -7.378], [0.002, -7.384, -7.365], [-4.563, -3.2, -7.229], [-3.034, -9.327, -7.191], [-6.065, -9.322, -7.163], [-1.526, -3.172, -7.156], [-1.512, -10.332, -6.825], [-4.549, -10.338, -6.813], [-3.042, -4.171, -6.814], [-0.008, -4.164, -6.81], [-4.55, -7.023, -6.252], [-3.053, -0.922, -6.276], [-1.517, -7.026, -6.26], [0.0, -0.925, -6.279], [-4.556, -10.773, -5.048], [-3.041, -4.635, -5.053], [-1.519, -10.767, -5.054], [-0.0, -4.635, -5.052], [-4.557, -7.505, -4.484], [-3.038, -1.377, -4.484], [-1.519, -7.505, -4.484], [0.0, -1.377, -4.484], [-4.557, -2.371, -4.196], [-3.038, -8.498, -4.196], [-1.519, -2.371, -4.196], [0.0, -8.498, -4.196], [-4.557, -4.28, -3.866], [-3.038, -10.408, -3.866], [-1.519, -4.28, -3.866], [0.0, -10.408, -3.866], [-4.557, -6.171, -3.178], [-3.038, -0.043, -3.178], [-1.519, -6.171, -3.178], [0.0, -0.043, -3.178], [-4.557, -10.242, -2.462], [-3.038, -4.115, -2.462], [-1.519, -10.242, -2.462], [0.0, -4.115, -2.462], [-4.557, -12.133, -1.775], [-3.038, -6.005, -1.775], [-1.519, -12.133, -1.775], [0.0, -6.005, -1.775], [-4.557, -1.787, -1.445], [-3.038, -7.915, -1.445], [-1.519, -1.787, -1.445], [0.0, -7.915, -1.445], [-4.557, -8.908, -1.156], [-3.038, -2.78, -1.156], [-1.519, -8.908, -1.156], [0.0, -2.78, -1.156], [-4.557, -5.652, -0.616], [-3.038, -11.78, -0.616], [-1.519, -5.652, -0.616], [0.0, -11.78, -0.616], [-4.557, -9.376, 0.616], [-3.038, -3.248, 0.616], [-1.519, -9.376, 0.616], [0.0, -3.248, 0.616], [-4.557, -6.119, 1.156], [-3.038, -12.247, 1.156], [-1.519, -6.119, 1.156], [0.0, -12.247, 1.156], [-4.557, -0.985, 1.445], [-3.038, -7.113, 1.445], [-1.519, -0.985, 1.445], [0.0, -7.113, 1.445], [-4.557, -2.894, 1.775], [-3.038, -9.022, 1.775], [-1.519, -2.894, 1.775], [0.0, -9.022, 1.775], [-4.557, -4.785, 2.462], [-3.038, -10.913, 2.462], [-1.519, -4.785, 2.462], [0.0, -10.913, 2.462], [-4.557, -8.857, 3.178], [-3.038, -2.729, 3.178], [-1.519, -8.857, 3.178], [0.0, -2.729, 3.178], [-4.557, -10.747, 3.866], [-3.038, -4.619, 3.866], [-1.519, -10.747, 3.866], [0.0, -4.619, 3.866], [-4.557, -0.401, 4.196], [-3.038, -6.529, 4.196], [-1.519, -0.401, 4.196], [0.0, -6.529, 4.196], [-4.557, -7.522, 4.484], [-3.038, -1.394, 4.484], [-1.519, -7.522, 4.484], [0.0, -1.394, 4.484], [-4.559, -4.276, 5.06], [-3.034, -10.379, 5.042], [-1.524, -4.258, 5.041], [0.003, -10.378, 5.047], [-4.569, -7.977, 6.282], [-3.01, -1.872, 6.253], [-1.543, -7.98, 6.269], [0.009, -1.876, 6.257], [-1.539, -4.721, 6.797], [-3.019, -10.842, 6.803], [-6.053, -10.841, 6.812], [-4.578, -4.731, 6.836], [-4.536, -11.862, 7.09], [-0.028, -5.731, 7.14], [-1.498, -11.835, 7.169], [-3.051, -5.71, 7.209], [-4.541, -1.528, 7.358], [-1.495, -1.516, 7.387], [-6.088, -7.649, 7.396], [-3.068, -7.631, 7.422], [-4.524, -3.361, 8.116], [-3.049, -9.504, 8.128], [-1.495, -3.397, 8.131], [-0.033, -9.502, 8.138], [-3.017, -1.344, 8.786], [-1.524, -7.47, 8.816], [-0.018, -1.339, 8.835], [-4.553, -7.475, 8.969], [-1.58, -9.313, 9.484], [-2.982, -3.167, 9.523], [-6.012, -3.192, 9.578], [-4.599, -9.314, 9.645], [-4.685, -11.223, 9.705], [-5.832, -5.09, 9.78], [-1.678, -11.237, 9.913], [-1.308, -6.04, 9.902], [-3.227, -0.011, 9.986], [-2.88, -5.046, 10.014], [-0.111, -12.204, 10.03], [-4.386, -6.126, 10.372], [-4.491, -2.793, 10.737], [-1.456, -2.994, 10.809], [-0.149, -9.19, 10.832], [-3.029, -9.231, 10.854], [-1.141, -6.368, 11.722], [-3.294, -0.246, 11.814], [-0.265, -0.151, 11.853], [-3.321, -7.422, 12.216], [-1.911, -10.823, 12.26], [-2.118, -4.497, 12.382], [-4.928, -1.68, 12.557], [-5.922, -7.884, 12.549], [-4.964, -5.019, 12.883], [-1.962, -1.724, 13.061], [-5.023, -10.846, 14.243], [-3.443, -9.059, 14.489], [-0.468, -3.364, 14.634], [-0.751, -9.262, 14.728], [-3.571, -3.339, 14.704], [-3.551, -6.295, 14.743], [-3.5, -0.406, 14.88], [-0.592, -0.317, 14.922], [-0.594, -6.273, 14.825], [-2.176, -10.856, 16.608], [-5.136, -10.928, 16.733], [-5.073, -7.815, 16.633], [-2.096, -7.81, 16.695], [-2.07, -4.789, 16.69], [-5.091, -4.832, 16.697], [-5.119, -1.93, 16.704], [-2.064, -1.86, 16.78], [-3.62, -0.184, 18.507], [-3.627, -9.395, 18.566], [-0.565, -9.392, 18.522], [-0.573, -6.372, 18.649], [-3.593, -6.363, 18.663], [-3.595, -3.383, 18.7], [-0.564, -3.385, 18.708], [-0.564, -0.176, 18.494], [-2.077, -10.923, 20.484], [-5.144, -10.925, 20.509], [-5.12, -7.977, 20.572], [-2.074, -7.993, 20.492], [-2.122, -4.93, 20.729], [-5.147, -4.879, 20.539], [-5.102, -1.673, 20.483], [-2.068, -1.648, 20.321]]}, "structure_relaxed_in_r2scan": {"lattice_angstrom": [[-6.077, 0.0, 0.0], [0.0, -12.256, 0.0], [-0.878, 2.105, 37.434]], "species": ["Pd", "Pd", "Pd", "Pd", "Pd", "Pd", "Pd", "Pd", "Pd", "Pd", "Pd", "Pd", "Y", "Y", "Y", "Y", "Ga", "O", "O", "O", "O", "O", "O", "O", "O", "Ga", "O", "Ga", "Ga", "O", "O", "Ga", "O", "Ga", "Ga", "Ga", "Ga", "O", "O", "O", "O", "O", "O", "O", "O", "Ga", "Ga", "Ga", "Ga", "O", "O", "O", "O", "Ga", "Ga", "Ga", "Ga", "O", "O", "O", "O", "O", "O", "O", "O", "Ga", "Ga", "Ga", "Ga", "O", "O", "O", "O", "Ga", "Ga", "Ga", "Ga", "O", "O", "O", "O", "O", "O", "O", "O", "Ga", "Ga", "Ga", "Ga", "O", "O", "O", "O", "Ga", "Ga", "Ga", "Ga", "O", "O", "O", "O", "O", "O", "O", "O", "Ga", "Ga", "Ga", "Ga", "O", "O", "O", "O", "Ga", "Ga", "Ga", "Ga", "O", "O", "O", "O", "O", "O", "O", "O", "Ga", "Ga", "Ga", "Ga", "O", "O", "O", "O", "Ga", "Ga", "Ga", "Ga", "O", "O", "O", "O", "O", "O", "O", "O", "Ga", "Ga", "Ga", "Ga", "O", "O", "O", "O", "Ga", "Ga", "Ga", "Ga", "O", "O", "O", "O", "O", "O", "O", "O", "Ga", "Ga", "Ga", "Ga", "O", "O", "O", "Ga", "Ga", "O", "Ga", "Ga", "O", "O", "O", "O", "O", "O", "O", "Pd", "Y", "Y", "Y", "Y", "Pd", "Pd", "Ga", "Pd", "Pd", "Pd", "Pd", "Pd", "Pd", "Pd", "Pd", "Y", "Pd", "Y", "Pd", "Y", "Pd", "Y", "Pd", "Pd", "Pd", "Pd", "Pd", "Pd", "Pd", "Pd", "Pd", "Y", "Pd", "Y", "Pd", "Y", "Pd", "Y", "Pd"], "cartesian_positions_angstrom": [[-5.824, -2.304, -15.122], [-2.723, -2.263, -15.101], [-5.875, -5.148, -15.171], [-5.799, -8.791, -14.958], [-2.587, -8.871, -14.936], [-2.499, -5.018, -15.126], [-2.738, -11.658, -14.935], [-5.824, -11.644, -14.92], [-4.048, -6.82, -14.301], [-4.295, -0.907, -13.249], [-1.128, -3.887, -13.215], [-1.196, -10.206, -13.074], [-4.29, -3.718, -12.98], [-1.318, -0.948, -12.726], [-0.216, -6.97, -12.683], [-4.34, -10.445, -12.71], [-3.24, -7.166, -12.153], [-5.917, -2.432, -11.899], [-2.881, -2.374, -11.875], [-1.719, -8.273, -11.736], [-4.665, -8.414, -11.658], [-4.564, -11.892, -10.876], [-1.518, -12.185, -10.763], [-6.063, -6.043, -10.699], [-3.058, -6.074, -10.638], [-6.027, -2.835, -10.12], [-4.487, -3.841, -10.016], [-2.962, -2.802, -10.102], [-1.575, -8.916, -10.023], [-3.079, -9.931, -9.881], [-0.084, -9.928, -9.826], [-4.63, -8.956, -9.89], [-1.468, -3.815, -9.813], [0.002, -11.851, -9.646], [-3.051, -11.857, -9.646], [-1.499, -5.712, -9.542], [-4.574, -5.706, -9.508], [-6.041, -1.447, -8.879], [-3.058, -1.436, -8.862], [-1.517, -7.568, -8.757], [-4.568, -7.566, -8.722], [-4.562, -11.644, -8.151], [-1.525, -11.658, -8.136], [-3.041, -5.505, -8.096], [-6.065, -5.502, -8.097], [-4.562, -1.245, -7.44], [-1.522, -1.235, -7.426], [-3.034, -7.373, -7.373], [-0.001, -7.381, -7.365], [-4.561, -3.174, -7.162], [-3.035, -9.314, -7.109], [-6.068, -9.314, -7.09], [-1.525, -3.15, -7.109], [-1.514, -10.33, -6.825], [-4.55, -10.334, -6.813], [-3.041, -4.156, -6.81], [-0.006, -4.149, -6.809], [-4.554, -7.013, -6.232], [-3.048, -0.917, -6.267], [-1.517, -7.015, -6.237], [0.002, -0.919, -6.269], [-4.556, -10.766, -5.03], [-3.04, -4.615, -5.033], [-1.519, -10.761, -5.035], [-0.0, -4.615, -5.035], [-4.557, -7.505, -4.484], [-3.038, -1.377, -4.484], [-1.519, -7.505, -4.484], [0.0, -1.377, -4.484], [-4.557, -2.371, -4.196], [-3.038, -8.498, -4.196], [-1.519, -2.371, -4.196], [0.0, -8.498, -4.196], [-4.557, -4.28, -3.866], [-3.038, -10.408, -3.866], [-1.519, -4.28, -3.866], [0.0, -10.408, -3.866], [-4.557, -6.171, -3.178], [-3.038, -0.043, -3.178], [-1.519, -6.171, -3.178], [0.0, -0.043, -3.178], [-4.557, -10.242, -2.462], [-3.038, -4.115, -2.462], [-1.519, -10.242, -2.462], [0.0, -4.115, -2.462], [-4.557, -12.133, -1.775], [-3.038, -6.005, -1.775], [-1.519, -12.133, -1.775], [0.0, -6.005, -1.775], [-4.557, -1.787, -1.445], [-3.038, -7.915, -1.445], [-1.519, -1.787, -1.445], [0.0, -7.915, -1.445], [-4.557, -8.908, -1.156], [-3.038, -2.78, -1.156], [-1.519, -8.908, -1.156], [0.0, -2.78, -1.156], [-4.557, -5.652, -0.616], [-3.038, -11.78, -0.616], [-1.519, -5.652, -0.616], [0.0, -11.78, -0.616], [-4.557, -9.376, 0.616], [-3.038, -3.248, 0.616], [-1.519, -9.376, 0.616], [0.0, -3.248, 0.616], [-4.557, -6.119, 1.156], [-3.038, -12.247, 1.156], [-1.519, -6.119, 1.156], [0.0, -12.247, 1.156], [-4.557, -0.985, 1.445], [-3.038, -7.113, 1.445], [-1.519, -0.985, 1.445], [0.0, -7.113, 1.445], [-4.557, -2.894, 1.775], [-3.038, -9.022, 1.775], [-1.519, -2.894, 1.775], [0.0, -9.022, 1.775], [-4.557, -4.785, 2.462], [-3.038, -10.913, 2.462], [-1.519, -4.785, 2.462], [0.0, -10.913, 2.462], [-4.557, -8.857, 3.178], [-3.038, -2.729, 3.178], [-1.519, -8.857, 3.178], [0.0, -2.729, 3.178], [-4.557, -10.747, 3.866], [-3.038, -4.619, 3.866], [-1.519, -10.747, 3.866], [0.0, -4.619, 3.866], [-4.557, -0.401, 4.196], [-3.038, -6.529, 4.196], [-1.519, -0.401, 4.196], [0.0, -6.529, 4.196], [-4.557, -7.522, 4.484], [-3.038, -1.394, 4.484], [-1.519, -7.522, 4.484], [0.0, -1.394, 4.484], [-4.558, -4.288, 5.042], [-3.034, -10.394, 5.022], [-1.524, -4.271, 5.024], [0.002, -10.396, 5.029], [-4.566, -7.989, 6.264], [-3.015, -1.885, 6.237], [-1.538, -7.982, 6.254], [0.007, -1.888, 6.242], [-1.536, -4.731, 6.797], [-3.021, -10.853, 6.799], [-6.056, -10.855, 6.811], [-4.575, -4.74, 6.838], [-4.537, -11.88, 7.045], [-0.023, -5.744, 7.084], [-1.502, -11.86, 7.114], [-3.049, -5.725, 7.152], [-4.545, -1.547, 7.368], [-1.5, -1.539, 7.392], [-6.078, -7.658, 7.409], [-3.068, -7.645, 7.432], [-4.525, -3.37, 8.099], [-3.032, -9.516, 8.099], [-1.506, -3.403, 8.114], [-0.036, -9.511, 8.108], [-3.021, -1.356, 8.766], [-1.519, -7.47, 8.795], [-0.021, -1.352, 8.81], [-4.541, -7.485, 8.925], [-1.556, -9.318, 9.479], [-3.009, -3.184, 9.547], [-6.037, -3.209, 9.589], [-4.585, -9.311, 9.654], [-4.684, -11.223, 9.653], [-5.855, -5.099, 9.729], [-1.649, -11.242, 9.864], [-1.33, -6.038, 9.901], [-3.209, 0.013, 9.94], [-2.908, -5.067, 9.973], [-0.094, -12.214, 10.016], [-4.411, -6.128, 10.416], [-4.524, -2.786, 10.714], [-1.492, -3.023, 10.802], [-0.115, -9.158, 10.801], [-3.003, -9.268, 10.81], [-1.142, -6.407, 11.695], [-3.307, -0.243, 11.749], [-0.274, -0.174, 11.82], [-3.281, -7.459, 12.226], [-1.936, -10.848, 12.264], [-2.096, -4.561, 12.464], [-4.908, -1.66, 12.568], [-5.896, -7.875, 12.58], [-4.966, -5.014, 12.844], [-1.946, -1.772, 12.91], [-5.053, -10.871, 14.311], [-3.452, -9.09, 14.496], [-0.47, -3.352, 14.604], [-0.79, -9.26, 14.688], [-3.564, -3.323, 14.681], [-3.584, -6.299, 14.712], [-3.436, -0.42, 14.817], [-0.635, -0.374, 14.862], [-0.627, -6.254, 14.797], [-2.148, -10.868, 16.596], [-5.14, -10.932, 16.74], [-5.1, -7.796, 16.607], [-2.116, -7.822, 16.671], [-2.096, -4.814, 16.679], [-5.113, -4.817, 16.656], [-5.115, -1.903, 16.684], [-2.07, -1.879, 16.76], [-3.618, -0.174, 18.482], [-3.636, -9.391, 18.524], [-0.565, -9.393, 18.5], [-0.581, -6.374, 18.627], [-3.618, -6.36, 18.642], [-3.608, -3.394, 18.672], [-0.577, -3.39, 18.677], [-0.573, -0.172, 18.473], [-2.093, -10.912, 20.428], [-5.155, -10.912, 20.484], [-5.118, -7.953, 20.54], [-2.081, -7.993, 20.454], [-2.125, -4.952, 20.664], [-5.147, -4.854, 20.504], [-5.119, -1.679, 20.434], [-2.09, -1.645, 20.282]]}}], "notes_on_the_results": {"notes": ["at electron barriers under 0.31 eV the Fermi level is inside r²SCAN's own conduction band, whose electrons may hold the barrier up", "in all of its cells the two crystals have mixed, so the interface isn't abrupt: the barrier there is that of the mixed layer found, and not of the contact's own crystal and face, and the interface energy includes the heat of that reaction, as far as this thin cell and short search let it go", "the search could add or remove atoms at the chemical potentials given, as if from a reservoir, and the interface energy includes what that gained; had the two crystals been their only source, with pure elements left over, the same cells would give 1.02 J/m², or less if those elements reacted in turn", "the valence edge is the highest level on the k-mesh, without spin–orbit coupling, so the gap and the hole barrier may be a little over this method's converged values"]}, "run_times": ["structure search with the learned potential PET-MAD, 2 runs (221 to 224 atoms): 1,257 to 1,466 s each on 16 vCPUs (AMD EPYC).", "r²SCAN relaxation, 2 runs (221 to 224 atoms): 332 to 661 s each on 16 vCPUs (AMD EPYC).", "r²SCAN single point (221 atoms): 779 s on 16 vCPUs (AMD EPYC).", "r²SCAN single point (224 atoms): 391 s on 16 vCPUs (Intel Xeon)."]}